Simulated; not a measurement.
{"formula": "Ca2WO5", "space_group": "C2", "property": "second-order optical susceptibility", "method": {"name": "r²SCAN perturbation theory to third order, for the electrons at low frequency with the ions held", "program": "The DFT code, with our own scripts for the figures over directions", "known_error": "In our tests on 17 crystals with gaps over 1.5 eV in r²SCAN, a main entry was typically 15% from the one measured with infrared light and at worst 3 times it, in NaNO₂, and small entries were far rougher."}, "notes": ["The response has local fields but no excitons, and keeps r²SCAN's own gap, which is about 4.1 eV on its k-mesh, though a mesh can miss the band edges.", "d is half of χ⁽²⁾, in Voigt's notation with x along a, y along b and z normal to both. Symmetry, and Kleinman's at low frequency, gives the entries that aren't listed, and all change sign in the inverted crystal.", "A powder's d is Kurtz and Perry's root mean square over orientations, which ignores phase matching. The largest d is a size, without its sign.", "The values leave out spin–orbit coupling.", "The remaining notes are on the crystal's structure and ground state.", "In a wide-gap oxide of Ti, V, Nb, Ta, Mo or W, the gap in r²SCAN is typically 0 to 15% below the measured edge of absorption, by our tests."], "caution": "The crystal's structure or ground state is in some doubt; see the notes after the results.", "structure": {"cell": {"a": 10.569, "b": 4.235, "c": 6.499, "beta": 124.26}, "sites": [["Ca", "4c", 0.1921, 0, 0.7394], ["W", "2a", 0, 0.0601, 0], ["O", "2a", 0, 0.4825, 0], ["O", "4c", 0.0452, 0.9807, 0.3191], ["O", "4c", 0.2108, -0.0009, 0.1251]], "relaxed_in": "r²SCAN", "starting_structure": "a calculated one from the Alexandria database"}, "values": {"powder_d_pm_per_V": 1.48, "largest_d_with_pump_and_harmonic_polarised_alike_pm_per_V": 2.19, "light_polarised_for_that_d": "along b", "d_pm_per_V": {"d22": 2.19, "d16": -1.48, "d23": -1.46, "d14": 0.25}, "refractive_indices_for_light_polarised": {"along b": 1.811, "at θ = 37° from z and φ = 0° from x": 1.836, "at θ = 53° from z and φ = 180° from x": 1.903}, "miller_ratio_pm_per_V": 0.104}, "ground_state": {"method": "r²SCAN", "program": "dft", "energy_above_hull_meV_per_atom": 71, "magnetic_order": "none"}, "notes_on_the_results": {"notes": ["Miller's ratio is the powder's d over the cube of the mean linear susceptibility. The run bounds its own numerical error at 0.02 pm/V in an entry of d.", "The remaining notes are on the crystal's structure and ground state.", "Another structure of this formula, one from the Materials Project in space group P2_1/c, lies 29 meV per atom below the crystal."]}, "run_times": {"this_property": ["r²SCAN DFPT Raman tensors and χ⁽²⁾ with their ground state (8 atoms, 48 k-points, 384-point k-mesh for the field's response in a reduced basis): 9.4 min on 16 vCPUs (Intel Xeon)."]}}